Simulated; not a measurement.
{"material": "Ge/Al₀.₀₆₂₅Ga₀.₉₃₇₅As on Ge(110)", "family": "junctions between semiconductors of different families", "design": {"substrate": "Ge", "face": "110", "first": "Ge", "second": "Al0.0625Ga0.9375As"}, "junction": "Ge/Al₀.₀₆₂₅Ga₀.₉₃₇₅As on Ge(110)", "substrate": "Ge", "face": "110", "method": "VASP. Each layer is strained to the substrate's lattice and relaxed in r²SCAN+rVV10. Its band edges are HSE06's, plus the shift that spin–orbit coupling gives the valence edge in r²SCAN. A superlattice of the two, relaxed in r²SCAN, lines them up. An alloy's conduction edge is the centre of its lowest unfolded valley. Its valence edge comes from the centre of its cell's three top levels, split again by the standard three-band formula, with its parents' calculated splitting under this strain and the cell's own strength of spin–orbit coupling.", "check_against_measurements": {"summary": "Against 14 measured junctions between families, the barrier for holes missed by 0.38 eV on average and by up to 0.75. Ten have germanium or its tin alloy as one side, six of them from one laboratory, and all ten steps came out too large in size. Only two join a III–V to a II–VI, and both came out about 0.2 eV too small. The other two, with silicon and copper chloride, came out 0.6 eV too small, and silicon-rich layers were left out of these rules after that was seen. Ten were measured on (001), where the offset depends on the interface's make-up, and all were calculated on (110). Barriers for electrons missed by 0.34 on average, their changes were no better than predicting none, and the gaps weren't scored.", "properties": {"barrier for holes": {"bar": "missed, with values 0.38 eV off on average against a bar of 0.34, though its error in a change is 0.17 where predicting no change has 0.49", "least_change_taken_as_resolved": "0.65 eV"}}, "failed": {"barrier for electrons": "an error in a change of 0.34 eV, against a bar of 0.17 and 0.33 for predicting no change"}}, "limits": "The atoms are at rest and the interfaces abrupt. Each layer is taken as coherent and uniform, whether or not it could be grown so. This method's gaps are mostly too small, by up to about 0.3 eV in cubic III–V compounds, 0.5 in cubic II–VI ones and 0.9 in ZnO, so it can close a narrow gap that is really open. Real interfaces between families mix and dope each other, which is left out. Against the centre of the top levels in cells of 256 atoms, in r²SCAN without spin–orbit coupling, an alloy's valence edge was mostly within 0.04 eV, but up to 0.12 too low in alloys of very unlike anions, whose highest, partly localised level lay up to 0.18 above it. The small cell also mixes the valleys, so the conduction edge can lie 0.3 eV above the cell's lowest level, and is then uncertain by about 0.1.", "definition": "A barrier is the step in energy that a carrier meets in passing from the first layer into the second, as the mean of the superlattice's two interfaces. For electrons it is the second layer's conduction edge less the first's, and for holes the first layer's valence edge less the second's.", "barriers_eV": {"HSE06": {"electrons": 0.034, "holes": 0.639}, "HSE06 with spin–orbit coupling": {"electrons": 0.034, "holes": 0.627}}, "alignment_as_calculated": "of type I, with both carriers in the first layer, though its smaller barrier is near enough to zero for the method's error to change the type", "first_layer": {"material": "Ge", "cell": "four atoms", "unstrained_a_by_Vegards_law_A": 5.65, "mean_strain_in_plane_percent": 0.0, "strain_along_growth_axis_percent": -0.0, "mean_tensile_stress_in_plane_GPa": -0.1, "mean_bond_lengths_A": {"Ge–Ge": 2.447}, "band_gap_eV": {"HSE06": 0.812, "HSE06 with spin–orbit coupling": 0.716}, "HSE06_valleys_above_conduction_edge_eV": {"L": [-0.0, -0.0, 0.0, 0.0], "Γ": [0.09], "Δ": [0.24, 0.24, 0.24], "X": [0.44, 0.44, 0.44]}, "r2SCAN_splitting_of_top_two_valence_bands_eV": 0.0, "structure_before_relaxing": {"cell_A": [[3.995, 0.0, 0.0], [0.0, 5.65, 0.0], [0.0, 0.0, 3.995]], "symbols": ["Ge", "Ge", "Ge", "Ge"], "positions_A": [[0.0, 0.0, 0.999], [0.0, 1.412, 2.996], [1.998, 2.825, 2.996], [1.998, 4.238, 0.999]]}, "structure_after_relaxing": {"cell_A": [[3.995, 0.0, 0.0], [0.0, 5.65, 0.0], [0.0, 0.0, 3.995]], "symbols": ["Ge", "Ge", "Ge", "Ge"], "positions_A": [[0.0, 0.0, 0.999], [0.0, 1.412, 2.996], [1.998, 2.825, 2.996], [1.998, 4.238, 0.999]]}}, "second_layer": {"material": "Al0.0625Ga0.9375As", "cell": "one special quasirandom structure of 32 atoms", "unstrained_a_by_Vegards_law_A": 5.652, "mean_strain_in_plane_percent": -0.04, "strain_along_growth_axis_percent": -0.02, "mean_tensile_stress_in_plane_GPa": -0.1, "mean_bond_lengths_A": {"Al–As": 2.446, "Ga–As": 2.447}, "band_gap_eV": {"HSE06": 1.485, "HSE06 with spin–orbit coupling": 1.378}, "HSE06_valleys_above_conduction_edge_eV": {"Γ": [0.0], "L": [0.32, 0.32, 0.32, 0.32], "Δ": [0.55, 0.55, 0.55], "X": [0.57, 0.57, 0.57]}, "splitting_of_top_two_valence_bands_from_its_parents_under_this_strain_eV": 0.003, "small_cells_own_highest_level_above_the_valence_edge_eV": -0.001, "structure_before_relaxing": {"cell_A": [[7.99, 0.0, 0.0], [0.0, 11.3, 0.0], [0.0, 0.0, 7.995]], "symbols": ["Al", "As", "Ga", "As", "Ga", "As", "Ga", "As", "Ga", "As", "Ga", "As", "Ga", "As", "Ga", "As", "Ga", "As", "Ga", "As", "Ga", "As", "Ga", "As", "Ga", "As", "Ga", "As", "Ga", "As", "Ga", "As"], "positions_A": [[0.0, 0.0, 0.999], [0.0, 1.412, 2.998], [1.998, 2.825, 2.998], [1.998, 4.238, 0.999], [0.0, 0.0, 4.997], [0.0, 1.412, 6.995], [1.998, 2.825, 6.995], [1.998, 4.238, 4.997], [0.0, 5.65, 0.999], [0.0, 7.062, 2.998], [1.998, 8.475, 2.998], [1.998, 9.888, 0.999], [0.0, 5.65, 4.997], [0.0, 7.062, 6.995], [1.998, 8.475, 6.995], [1.998, 9.888, 4.997], [3.995, 0.0, 0.999], [3.995, 1.412, 2.998], [5.993, 2.825, 2.998], [5.993, 4.238, 0.999], [3.995, 0.0, 4.997], [3.995, 1.412, 6.995], [5.993, 2.825, 6.995], [5.993, 4.238, 4.997], [3.995, 5.65, 0.999], [3.995, 7.062, 2.998], [5.993, 8.475, 2.998], [5.993, 9.888, 0.999], [3.995, 5.65, 4.997], [3.995, 7.062, 6.995], [5.993, 8.475, 6.995], [5.993, 9.888, 4.997]]}, "structure_after_relaxing": {"cell_A": [[7.99, 0.0, 0.0], [0.0, 11.3, 0.0], [0.0, 0.0, 7.991]], "symbols": ["Al", "As", "Ga", "As", "Ga", "As", "Ga", "As", "Ga", "As", "Ga", "As", "Ga", "As", "Ga", "As", "Ga", "As", "Ga", "As", "Ga", "As", "Ga", "As", "Ga", "As", "Ga", "As", "Ga", "As", "Ga", "As"], "positions_A": [[-0.0, 0.0, 0.999], [0.0, 1.413, 2.995], [1.998, 2.826, 2.999], [1.998, 4.237, 0.999], [0.0, 0.003, 4.995], [-0.0, 1.413, 6.994], [1.998, 2.826, 6.99], [1.999, 4.24, 4.994], [0.0, 5.65, 0.999], [-0.0, 7.062, 2.997], [1.999, 8.474, 2.997], [1.996, 9.888, 0.999], [-0.0, 5.65, 4.994], [0.0, 7.062, 6.992], [1.999, 8.474, 6.992], [1.997, 9.888, 4.995], [3.995, -0.003, 0.999], [3.995, 1.412, 2.997], [5.993, 2.826, 2.999], [5.993, 4.237, 0.999], [3.995, -0.0, 4.994], [3.995, 1.412, 6.992], [5.993, 2.826, 6.99], [5.991, 4.239, 4.994], [3.995, 5.65, 0.999], [3.995, 7.061, 2.998], [5.991, 8.474, 2.997], [5.994, 9.888, 0.999], [3.995, 5.65, 4.994], [3.995, 7.061, 6.991], [5.991, 8.474, 6.992], [5.993, 9.888, 4.995]]}}, "superlattice_before_relaxing": {"cell_A": [[7.99, 0.0, 0.0], [0.0, 11.3, 0.0], [0.0, 0.0, 31.963]], "symbols": ["Ge", "Ge", "Ge", "Ge", "Ge", "Ge", "Ge", "Ge", "Ge", "Ge", "Ge", "Ge", "Ge", "Ge", "Ge", "Ge", "Ge", "Ge", "Ge", "Ge", "Ge", "Ge", "Ge", "Ge", "Ge", "Ge", "Ge", "Ge", "Ge", "Ge", "Ge", "Ge", "Ge", "Ge", "Ge", "Ge", "Ge", "Ge", "Ge", "Ge", "Ge", "Ge", "Ge", "Ge", "Ge", "Ge", "Ge", "Ge", "Ge", "Ge", "Ge", "Ge", "Ge", "Ge", "Ge", "Ge", "Ge", "Ge", "Ge", "Ge", "Ge", "Ge", "Ge", "Ge", "Al", "As", "Ga", "As", "Ga", "As", "Ga", "As", "Ga", "As", "Ga", "As", "Ga", "As", "Ga", "As", "Ga", "As", "Ga", "As", "Ga", "As", "Ga", "As", "Ga", "As", "Ga", "As", "Ga", "As", "Ga", "As", "Al", "As", "Ga", "As", "Ga", "As", "Ga", "As", "Ga", "As", "Ga", "As", "Ga", "As", "Ga", "As", "Ga", "As", "Ga", "As", "Ga", "As", "Ga", "As", "Ga", "As", "Ga", "As", "Ga", "As", "Ga", "As"], "positions_A": [[7.99, 0.0, 0.999], [7.99, 1.412, 2.996], [1.998, 2.825, 2.996], [1.998, 4.238, 0.999], [7.99, 0.0, 4.994], [7.99, 1.412, 6.992], [1.998, 2.825, 6.992], [1.998, 4.238, 4.994], [7.99, 0.0, 8.989], [7.99, 1.412, 10.987], [1.998, 2.825, 10.987], [1.998, 4.238, 8.989], [7.99, 0.0, 12.984], [7.99, 1.412, 14.982], [1.998, 2.825, 14.982], [1.998, 4.238, 12.984], [7.99, 5.65, 0.999], [7.99, 7.062, 2.996], [1.998, 8.475, 2.996], [1.998, 9.888, 0.999], [7.99, 5.65, 4.994], [7.99, 7.062, 6.992], [1.998, 8.475, 6.992], [1.998, 9.888, 4.994], [7.99, 5.65, 8.989], [7.99, 7.062, 10.987], [1.998, 8.475, 10.987], [1.998, 9.888, 8.989], [7.99, 5.65, 12.984], [7.99, 7.062, 14.982], [1.998, 8.475, 14.982], [1.998, 9.888, 12.984], [3.995, 0.0, 0.999], [3.995, 1.412, 2.996], [5.993, 2.825, 2.996], [5.993, 4.238, 0.999], [3.995, 0.0, 4.994], [3.995, 1.412, 6.992], [5.993, 2.825, 6.992], [5.993, 4.238, 4.994], [3.995, 0.0, 8.989], [3.995, 1.412, 10.987], [5.993, 2.825, 10.987], [5.993, 4.238, 8.989], [3.995, 0.0, 12.984], [3.995, 1.412, 14.982], [5.993, 2.825, 14.982], [5.993, 4.238, 12.984], [3.995, 5.65, 0.999], [3.995, 7.062, 2.996], [5.993, 8.475, 2.996], [5.993, 9.888, 0.999], [3.995, 5.65, 4.994], [3.995, 7.062, 6.992], [5.993, 8.475, 6.992], [5.993, 9.888, 4.994], [3.995, 5.65, 8.989], [3.995, 7.062, 10.987], [5.993, 8.475, 10.987], [5.993, 9.888, 8.989], [3.995, 5.65, 12.984], [3.995, 7.062, 14.982], [5.993, 8.475, 14.982], [5.993, 9.888, 12.984], [0.0, 0.0, 16.979], [0.0, 1.413, 18.976], [1.998, 2.826, 18.979], [1.998, 4.237, 16.98], [0.0, 0.003, 20.975], [7.99, 1.413, 22.974], [1.998, 2.826, 22.971], [1.999, 4.24, 20.975], [0.0, 5.65, 16.98], [7.99, 7.062, 18.977], [1.999, 8.474, 18.977], [1.996, 9.888, 16.979], [7.99, 5.65, 20.975], [0.0, 7.062, 22.973], [1.999, 8.474, 22.973], [1.997, 9.888, 20.975], [3.995, 11.297, 16.98], [3.995, 1.412, 18.977], [5.993, 2.826, 18.979], [5.993, 4.237, 16.979], [3.995, 11.3, 20.975], [3.995, 1.412, 22.973], [5.993, 2.826, 22.971], [5.991, 4.239, 20.975], [3.995, 5.65, 16.98], [3.995, 7.061, 18.978], [5.991, 8.474, 18.977], [5.994, 9.888, 16.98], [3.995, 5.65, 20.975], [3.995, 7.061, 22.972], [5.991, 8.474, 22.973], [5.993, 9.888, 20.975], [0.0, 0.0, 24.971], [0.0, 1.413, 26.967], [1.998, 2.826, 26.971], [1.998, 4.237, 24.971], [0.0, 0.003, 28.966], [7.99, 1.413, 30.965], [1.998, 2.826, 30.962], [1.999, 4.24, 28.966], [0.0, 5.65, 24.971], [7.99, 7.062, 26.968], [1.999, 8.474, 26.968], [1.996, 9.888, 24.971], [7.99, 5.65, 28.966], [0.0, 7.062, 30.964], [1.999, 8.474, 30.964], [1.997, 9.888, 28.966], [3.995, 11.297, 24.971], [3.995, 1.412, 26.968], [5.993, 2.826, 26.971], [5.993, 4.237, 24.971], [3.995, 11.3, 28.966], [3.995, 1.412, 30.964], [5.993, 2.826, 30.962], [5.991, 4.239, 28.966], [3.995, 5.65, 24.971], [3.995, 7.061, 26.97], [5.991, 8.474, 26.969], [5.994, 9.888, 24.971], [3.995, 5.65, 28.966], [3.995, 7.061, 30.963], [5.991, 8.474, 30.964], [5.993, 9.888, 28.966]]}, "superlattice_after_relaxing": {"cell_A": [[7.99, 0.0, 0.0], [0.0, 11.3, 0.0], [0.0, 0.0, 31.963]], "symbols": ["Ge", "Ge", "Ge", "Ge", "Ge", "Ge", "Ge", "Ge", "Ge", "Ge", "Ge", "Ge", "Ge", "Ge", "Ge", "Ge", "Ge", "Ge", "Ge", "Ge", "Ge", "Ge", "Ge", "Ge", "Ge", "Ge", "Ge", "Ge", "Ge", "Ge", "Ge", "Ge", "Ge", "Ge", "Ge", "Ge", "Ge", "Ge", "Ge", "Ge", "Ge", "Ge", "Ge", "Ge", "Ge", "Ge", "Ge", "Ge", "Ge", "Ge", "Ge", "Ge", "Ge", "Ge", "Ge", "Ge", "Ge", "Ge", "Ge", "Ge", "Ge", "Ge", "Ge", "Ge", "Al", "As", "Ga", "As", "Ga", "As", "Ga", "As", "Ga", "As", "Ga", "As", "Ga", "As", "Ga", "As", "Ga", "As", "Ga", "As", "Ga", "As", "Ga", "As", "Ga", "As", "Ga", "As", "Ga", "As", "Ga", "As", "Al", "As", "Ga", "As", "Ga", "As", "Ga", "As", "Ga", "As", "Ga", "As", "Ga", "As", "Ga", "As", "Ga", "As", "Ga", "As", "Ga", "As", "Ga", "As", "Ga", "As", "Ga", "As", "Ga", "As", "Ga", "As"], "positions_A": [[7.99, 0.025, 1.029], [7.99, 1.5, 2.987], [1.998, 2.913, 3.0], [1.998, 4.266, 0.968], [7.99, 0.077, 4.983], [7.99, 1.488, 6.983], [1.998, 2.901, 6.997], [1.998, 4.314, 5.0], [7.99, 0.077, 8.981], [7.99, 1.489, 10.977], [1.998, 2.902, 10.996], [1.998, 4.313, 8.995], [7.99, 0.096, 12.981], [7.99, 1.436, 15.021], [1.994, 2.849, 14.947], [1.999, 4.327, 12.992], [7.99, 5.675, 1.028], [7.99, 7.15, 2.986], [1.998, 8.563, 3.0], [1.998, 9.916, 0.968], [7.99, 5.727, 4.983], [7.99, 7.138, 6.984], [1.998, 8.551, 6.997], [1.998, 9.964, 5.001], [7.99, 5.726, 8.982], [7.99, 7.14, 10.978], [1.997, 8.553, 10.996], [1.997, 9.964, 8.995], [7.99, 5.738, 12.978], [7.99, 7.09, 15.011], [1.998, 8.498, 14.948], [1.996, 9.978, 12.992], [3.995, 0.025, 1.028], [3.995, 1.5, 2.987], [5.993, 2.913, 3.0], [5.993, 4.266, 0.968], [3.995, 0.077, 4.983], [3.995, 1.488, 6.984], [5.993, 2.901, 6.997], [5.993, 4.314, 5.0], [3.995, 0.076, 8.982], [3.995, 1.489, 10.979], [5.993, 2.902, 10.996], [5.992, 4.313, 8.995], [3.995, 0.089, 12.98], [3.995, 1.444, 15.01], [5.997, 2.849, 14.947], [5.992, 4.327, 12.992], [3.995, 5.675, 1.028], [3.995, 7.15, 2.986], [5.993, 8.563, 3.0], [5.993, 9.916, 0.968], [3.995, 5.727, 4.983], [3.995, 7.138, 6.983], [5.993, 8.551, 6.997], [5.993, 9.964, 5.001], [3.995, 5.727, 8.982], [3.995, 7.141, 10.977], [5.993, 8.553, 10.996], [5.993, 9.964, 8.995], [3.995, 5.74, 12.976], [3.995, 7.089, 15.009], [5.992, 8.498, 14.948], [5.995, 9.978, 12.992], [0.0, -0.043, 16.984], [0.0, 1.332, 19.002], [1.999, 2.741, 18.982], [1.997, 4.195, 17.001], [0.0, -0.073, 20.995], [7.99, 1.341, 22.987], [1.998, 2.752, 22.966], [1.998, 4.165, 20.972], [0.0, 5.626, 16.955], [7.99, 6.978, 18.995], [2.0, 8.385, 18.986], [2.003, 9.84, 17.005], [7.99, 5.576, 20.99], [0.0, 6.99, 22.983], [1.999, 8.4, 22.97], [1.998, 9.814, 20.974], [3.995, 11.278, 16.954], [3.995, 1.329, 18.996], [5.991, 2.741, 18.982], [5.993, 4.195, 17.001], [3.995, 11.225, 20.991], [3.995, 1.339, 22.983], [5.992, 2.752, 22.966], [5.992, 4.165, 20.972], [3.995, 5.626, 16.953], [3.995, 6.975, 18.997], [5.99, 8.385, 18.986], [5.988, 9.84, 17.005], [3.995, 5.575, 20.991], [3.995, 6.988, 22.982], [5.991, 8.4, 22.97], [5.993, 9.814, 20.974], [-0.0, -0.074, 24.977], [-0.0, 1.338, 26.972], [1.998, 2.75, 26.955], [1.998, 4.164, 24.961], [-0.0, -0.086, 28.964], [7.99, 1.37, 30.941], [1.998, 2.801, 30.988], [1.998, 4.154, 28.949], [-0.0, 5.575, 24.975], [7.99, 6.988, 26.971], [1.999, 8.398, 26.954], [1.996, 9.815, 24.962], [7.99, 5.563, 28.961], [-0.0, 7.02, 30.939], [1.998, 8.452, 30.988], [1.997, 9.804, 28.948], [3.995, 11.222, 24.975], [3.995, 1.338, 26.971], [5.993, 2.75, 26.955], [5.993, 4.164, 24.961], [3.995, 11.212, 28.962], [3.995, 1.37, 30.939], [5.993, 2.801, 30.988], [5.992, 4.154, 28.949], [3.995, 5.575, 24.976], [3.995, 6.987, 26.973], [5.991, 8.398, 26.954], [5.995, 9.815, 24.962], [3.995, 5.563, 28.963], [3.995, 7.021, 30.94], [5.993, 8.452, 30.988], [5.993, 9.804, 28.948]]}, "run_times": ["r²SCAN+rVV10 relaxation of a strained layer in VASP, 2 runs (4 to 32 atoms): 65 to 646 s each on 16 vCPUs (AMD EPYC, Intel Xeon).", "r²SCAN and HSE06 levels of a strained layer in VASP, 2 runs (4 to 32 atoms): 246 to 1,694 s each on 16 vCPUs (AMD EPYC, Intel Xeon).", "r²SCAN levels of a strained layer, without and with spin–orbit coupling, in VASP, 2 runs (4 to 32 atoms): 62 to 830 s each on 16 vCPUs (AMD EPYC, Intel Xeon).", "r²SCAN relaxation of the superlattice in VASP (128 atoms): 1,601 s on 60 vCPUs (AMD EPYC)."]}